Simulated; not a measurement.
{"series": "A metal's adatom takes a ligand from the terrace and desorbs (the metal and its face: Al on Al(111); the element that it takes: H; the atoms of that element that it already has: 2; its other ligands, which are O atoms: 0)", "what_changes": "the atoms of that element on the cell's terrace", "about": "These values are gathered from the members' own records, and the series may have further members that aren't given here. A pair of members is compared in the methods that have both. The methods disagree on it if two put it in opposite orders, each by more than any stated margin, and it's otherwise too close to tell if one is within that margin. Signs are counted likewise. A percentage is null where the mean size is within the margin. Agreement between methods doesn't show that they're right.", "quantities": [{"quantity": "the barrier to the ligand's uptake, from the lowest earlier minimum, in eV", "methods_and_checks": ["Plane-wave PAW DFT on slabs in the DFT code, with no zero-point terms. A learned potential proposed the structures, r²SCAN+rVV10 converged them, and any other method is a single point on those. This sort of step hasn't been checked against measurements. In a related check of 14 measured bonds of H, O, Cl and I atoms to metals, r²SCAN+rVV10 overbound by a mean 12% (28% in the four with a halogen), where RPBE erred by 5%. RPBE has no dispersion term, so can put a state that dispersion binds, as it does a large adsorbed molecule, far too high. The methods' agreement is therefore also counted without it. Each member's path starts from just one arrangement. So a difference of several tenths of an eV, or as much as a barrier itself, may only reflect the side from which the ligand comes, or a missed path."], "agreement": {"margin": 0.03, "all methods but RPBE": {"on_each_pair's_order": {"agree": 1, "disagree": 0}}, "all methods": {"on_each_pair's_order": {"agree": 1, "disagree": 0}}, "rev-vdW-DF2 against r²SCAN+rVV10": {"on_each_pair's_order": {"agree": 1, "disagree": 0}, "mean_difference": -0.025, "mean_absolute_difference_as_percent_of_the_mean_size": 15.6}, "RPBE against r²SCAN+rVV10": {"on_each_pair's_order": {"agree": 1, "disagree": 0}, "mean_difference": -0.03, "mean_absolute_difference_as_percent_of_the_mean_size": 18.8}}}, {"quantity": "the reaction energy of the ligand's uptake, to the lowest adsorbed product found, in eV"}, {"quantity": "the desorption energy of the lowest adsorbed product found, in eV"}, {"quantity": "the reaction energy, to the product in the gas, in eV", "methods_and_checks": ["Plane-wave PAW DFT on slabs in the DFT code, with no zero-point terms. A learned potential proposed the structures, r²SCAN+rVV10 converged them, and any other method is a single point on those. This sort of step hasn't been checked against measurements. In a related check of 14 measured bonds of H, O, Cl and I atoms to metals, r²SCAN+rVV10 overbound by a mean 12% (28% in the four with a halogen), where RPBE erred by 5%. RPBE has no dispersion term, so can put a state that dispersion binds, as it does a large adsorbed molecule, far too high. The methods' agreement is therefore also counted without it."], "agreement": {"margin": 0.03, "all methods but RPBE": {"on_each_pair's_order": {"agree": 2, "disagree": 0, "too_close_to_tell": 1}}, "all methods": {"on_each_pair's_order": {"agree": 2, "disagree": 0, "too_close_to_tell": 1}}, "rev-vdW-DF2 against r²SCAN+rVV10": {"on_each_pair's_order": {"agree": 2, "disagree": 0, "too_close_to_tell": 1}, "mean_difference": -0.147, "mean_absolute_difference_as_percent_of_the_mean_size": 15.9}, "RPBE against r²SCAN+rVV10": {"on_each_pair's_order": {"agree": 2, "disagree": 0, "too_close_to_tell": 1}, "mean_difference": -0.59, "mean_absolute_difference_as_percent_of_the_mean_size": 64.1}}}]}